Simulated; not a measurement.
{"formula": "MoO2(TeO3)", "space_group": "P2_1/c", "property": "band gap under pressure", "method": {"name": "r²SCAN+rVV10, from cells of slightly less and more volume with the shape and atoms relaxed, at 0 K", "program": "dft", "known_error": "In our tests of r²SCAN on nine mostly stiff crystals without moments, the gap's dE/d ln V was on average 1.0 eV from the measured one and its dE/dP 7 meV per GPa, though a soft crystal's error per GPa can be many times that."}, "notes": ["Its molecules, chains or layers are only weakly bound to one another, so the modulus, and any slope per GPa, is rough.", "The slopes leave out spin–orbit coupling, which can change them.", "The remaining notes are on the crystal's structure and ground state.", "In a wide-gap oxide of Ti, V, Nb, Ta, Mo or W, the gap in r²SCAN+rVV10 is typically 0 to 15% below the measured edge of absorption, by our tests."], "values": {"gap_slope_with_pressure_meV_per_GPa": null, "gap_slope_with_log_volume_eV": null, "least_direct_gap_slope_with_log_volume_eV": 6.38, "hydrostatic_bulk_modulus_GPa": 35.9}, "structure": {"cell": {"a": 4.706, "b": 13.691, "c": 5.848, "beta": 92.78}, "sites": [["Mo", "4e", 0.0199, 0.1091, 0.1648], ["Te", "4e", 0.4867, 0.0978, 0.6967], ["O", "4e", 0.1421, 0.6327, 0.0816], ["O", "4e", 0.2062, 0.0362, 0.8786], ["O", "4e", 0.2406, 0.2062, 0.1406], ["O", "4e", 0.2683, 0.645, 0.5559], ["O", "4e", 0.3115, 0.0225, 0.3343]], "relaxed_in": "r²SCAN+rVV10", "starting_structure": "a calculated one from the Open Quantum Materials Database"}, "ground_state": {"method": "r²SCAN+rVV10", "program": "dft", "energy_above_hull_meV_per_atom": 16, "band_gap_eV": 3.01, "band_gap_with_spin_orbit_eV": 2.99, "magnetic_order": "none"}, "notes_on_the_results": {"notes": ["With 2% less and more volume (steps of 0.02 in ln V), and the shape and atoms relaxed, the pressure changes by +0.78 and −0.66 GPa, which is a bulk modulus of 35.9 GPa. Each 1% of volume changes a by 0.12%, b by 0.19% and c by 0.71%, and the angles too.", "The r²SCAN+rVV10 gap changes by −122 meV when squeezed and by +110 meV when stretched. Those make no single slope, as the top of the valence bands moves to another k-point when squeezed. The squeezed side alone gives a dE/d ln V of 6.11 eV and the stretched side 5.51, and neither counts as a result.", "The least direct gap changes by −127 meV when squeezed and by +128 meV when stretched, so its dE/d ln V is 6.38 eV and its dE/dP is −177.6 meV per GPa."]}, "run_times": {"this_property": ["r²SCAN+rVV10 relaxation in a fixed cell, 9 runs (28 atoms, 100 k-points): from 15 s (1 step) to 76 s (7 steps) on 16 vCPUs, summing to 6.8 min.", "r²SCAN+rVV10 single point with band energies, 3 runs (28 atoms, 24 k-points): from 11 s to 23 s (both of those: bands at 44 k-points) on 16 vCPUs, summing to 46 s.", "Together these used 2.0 vCPU-hours."]}}